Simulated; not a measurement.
{"material": "amorphous Al₀.₆Y₀.₄O₁.₅ on 4H-SiC", "family": "amorphous insulators on GaN and silicon carbide", "design": {"channel": "4H-SiC", "host": "Al", "guest": "Y", "share": 0.4, "nitrogen": 0}, "what": "one periodic stack of amorphous Al₀.₆Y₀.₄O₁.₅ and 4H-SiC(0001), with two interfaces", "formula": "Al25Y17C120H24O75Si120", "method": "Quenched from the melt with the learned potential PET-MAD, and partly relaxed in r²SCAN with the channel's inner planes held. The barriers use this stack's line-up, HSE06 edges for the channel, and dielectric-dependent PBE0 edges for the vibrating glass. The channel is two mirrored halves, whose backs are capped with hydrogen and face each other across a gap.", "check_against_measurements": {"summary": "Barriers for holes were compared with 18 photoemission values from three groups, mostly of simple oxides on GaN. A change of insulator within one group's values was 0.63 eV off, against 1.03 eV for predicting no change, but among the metal oxides alone it was hardly better than predicting no change. Barriers for electrons failed the same check (1.6 eV off, no better than no change), and oxynitrides, the interface's own dipole and the other properties are unchecked.", "properties": {"barrier for holes": {"bar": "missed, with an error in a change of 0.63 eV, where 0.5 was allowed and predicting no change gives 1.03", "least_change_taken_as_resolved": "0.65 eV"}}, "failed": {"barrier for electrons": "an error in a change of 1.63 eV, against a bar of 0.50 and 1.60 for predicting no change"}}, "known_limit": "Against 12 measured cases on GaN and SiC, ten of this method's conduction edges were within about 0.8 eV, as often high as low. MgO's was about 3 eV too low, and that of an oxide of Al and Ti 1.5 eV too high. So a change in the barrier for electrons between insulators was no better than predicting none.", "caveats": ["By our own rule, a cell is partly crystallised if its cations' strongest Bragg peak is over half a perfect crystal's. Glassy ones have 0.15 to 0.4 of it, and some lie between.", "The hybrid's gaps of these glasses can miss those of real films by about 2 eV either way. Silica's is 9.9 eV against a measured 8.9 (Afanas'ev and Stesmans, 2000), and MgO's barriers on GaN are 2.3 eV for holes and 0.1 for electrons, against a measured 1.2 and 2.8 (Supardan and colleagues, 2019)."], "against_photoemission": "This very pair wasn't compared. In the check's Al₂O₃ on 4H-SiC, the insulator's conduction edge over the channel's valence edge is 0.82 eV below one group's measured value, and the barrier for holes is 0.71 eV above one group's measured value. This design may miss by another amount.", "quench_ps": 13.8, "partly_crystallised": false, "strongest_bragg_peak_of_the_cations": 0.189, "barriers_ev": {"electrons": 0.201, "holes": 3.297}, "r2scan_gap_at_one_k_point_ev": 2.423, "largest_force_left_ev_angstrom": 0.071, "structure_from_learned_potential": {"lattice_angstrom": [[9.228, 5.328, 0.0], [-9.228, 5.328, 0.0], [0.0, 0.0, 45.254]], "sites_fractional": [["Si", 0.0019, 0.5078, 0.6055], ["Si", 0.1703, 0.8375, 0.6058], ["Si", 0.9985, 0.0011, 0.6079], ["Si", 0.1745, 0.3411, 0.6068], ["Si", 0.334, 0.6683, 0.6039], ["Si", 0.3343, 0.1689, 0.6059], ["Si", 0.5043, 0.5071, 0.6063], ["Si", 0.6673, 0.8426, 0.604], ["Si", 0.5011, 0.0032, 0.6047], ["Si", 0.6713, 0.3406, 0.605], ["Si", 0.8375, 0.6706, 0.6037], ["Si", 0.8382, 0.1749, 0.6095], ["C", 0.1694, 0.671, 0.5913], ["C", 0.3358, 0.0043, 0.5914], ["C", 0.1664, 0.1691, 0.5932], ["C", 0.3371, 0.5037, 0.5911], ["C", 0.4992, 0.8368, 0.5906], ["C", 0.502, 0.3378, 0.5925], ["C", 0.6698, 0.6736, 0.5918], ["C", 0.8366, 0.0078, 0.5928], ["C", 0.6702, 0.1713, 0.593], ["C", 0.8345, 0.5033, 0.5902], ["C", 0.0036, 0.8386, 0.592], ["C", 0.0044, 0.3386, 0.5936], ["Si", 0.1669, 0.6672, 0.5498], ["Si", 0.3336, 0.0007, 0.5499], ["Si", 0.166, 0.1668, 0.5507], ["Si", 0.3336, 0.5001, 0.5498], ["Si", 0.4995, 0.8338, 0.5493], ["Si", 0.5002, 0.3341, 0.5503], ["Si", 0.6669, 0.6677, 0.5499], ["Si", 0.8345, 0.0022, 0.5506], ["Si", 0.6678, 0.1675, 0.5505], ["Si", 0.8334, 0.5002, 0.5493], ["Si", 0.0008, 0.8348, 0.5502], ["Si", 0.0006, 0.3336, 0.551], ["C", 0.1667, 0.5, 0.5361], ["C", 0.3333, 0.8333, 0.5361], ["C", 0.1667, 1.0, 0.5361], ["C", 0.3333, 0.3333, 0.5361], ["C", 0.5, 0.6667, 0.5361], ["C", 0.5, 0.1667, 0.5361], ["C", 0.6667, 0.5, 0.5361], ["C", 0.8333, 0.8333, 0.5361], ["C", 0.6667, 1.0, 0.5361], ["C", 0.8333, 0.3333, 0.5361], ["C", 0.0, 0.6667, 0.5361], ["C", 0.0, 0.1667, 0.5361], ["Si", 0.1667, 0.5, 0.4943], ["Si", 0.3333, 0.8333, 0.4943], ["Si", 0.1667, 1.0, 0.4943], ["Si", 0.3333, 0.3333, 0.4943], ["Si", 0.5, 0.6667, 0.4943], ["Si", 0.5, 0.1667, 0.4943], ["Si", 0.6667, 0.5, 0.4943], ["Si", 0.8333, 0.8333, 0.4943], ["Si", 0.6667, 1.0, 0.4943], ["Si", 0.8333, 0.3333, 0.4943], ["Si", 0.0, 0.6667, 0.4943], ["Si", 0.0, 0.1667, 0.4943], ["C", 0.1667, 0.6667, 0.4803], ["C", 0.3333, 0.0, 0.4803], ["C", 0.1667, 0.1667, 0.4803], ["C", 0.3333, 0.5, 0.4803], ["C", 0.5, 0.8333, 0.4803], ["C", 0.5, 0.3333, 0.4803], ["C", 0.6667, 0.6667, 0.4803], ["C", 0.8333, 0.0, 0.4803], ["C", 0.6667, 0.1667, 0.4803], ["C", 0.8333, 0.5, 0.4803], ["C", 0.0, 0.8333, 0.4803], ["C", 0.0, 0.3333, 0.4803], ["Si", 0.1667, 0.6667, 0.4386], ["Si", 0.3333, 0.0, 0.4386], ["Si", 0.1667, 0.1667, 0.4386], ["Si", 0.3333, 0.5, 0.4386], ["Si", 0.5, 0.8333, 0.4386], ["Si", 0.5, 0.3333, 0.4386], ["Si", 0.6667, 0.6667, 0.4386], ["Si", 0.8333, 0.0, 0.4386], ["Si", 0.6667, 0.1667, 0.4386], ["Si", 0.8333, 0.5, 0.4386], ["Si", 0.0, 0.8333, 0.4386], ["Si", 0.0, 0.3333, 0.4386], ["C", 1.0, 0.5, 0.4249], ["C", 0.1667, 0.8333, 0.4249], ["C", 0.0, 0.0, 0.4249], ["C", 0.1667, 0.3333, 0.4249], ["C", 0.3333, 0.6667, 0.4249], ["C", 0.3333, 0.1667, 0.4249], ["C", 0.5, 0.5, 0.4249], ["C", 0.6667, 0.8333, 0.4249], ["C", 0.5, 1.0, 0.4249], ["C", 0.6667, 0.3333, 0.4249], ["C", 0.8333, 0.6667, 0.4249], ["C", 0.8333, 0.1667, 0.4249], ["Si", 1.0, 0.5, 0.383], ["Si", 0.1667, 0.8333, 0.383], ["Si", 0.0, 0.0, 0.383], ["Si", 0.1667, 0.3333, 0.383], ["Si", 0.3333, 0.6667, 0.383], ["Si", 0.3333, 0.1667, 0.383], ["Si", 0.5, 0.5, 0.383], ["Si", 0.6667, 0.8333, 0.383], ["Si", 0.5, 1.0, 0.383], ["Si", 0.6667, 0.3333, 0.383], ["Si", 0.8333, 0.6667, 0.383], ["Si", 0.8333, 0.1667, 0.383], ["C", 0.1667, 0.6667, 0.3691], ["C", 0.3333, 0.0, 0.3691], ["C", 0.1667, 0.1667, 0.3691], ["C", 0.3333, 0.5, 0.3691], ["C", 0.5, 0.8333, 0.3691], ["C", 0.5, 0.3333, 0.3691], ["C", 0.6667, 0.6667, 0.3691], ["C", 0.8333, 0.0, 0.3691], ["C", 0.6667, 0.1667, 0.3691], ["C", 0.8333, 0.5, 0.3691], ["C", 0.0, 0.8333, 0.3691], ["C", 0.0, 0.3333, 0.3691], ["H", 0.1667, 0.6667, 0.3454], ["H", 0.3333, 0.0, 0.3454], ["H", 0.1667, 0.1667, 0.3454], ["H", 0.3333, 0.5, 0.3454], ["H", 0.5, 0.8333, 0.3454], ["H", 0.5, 0.3333, 0.3454], ["H", 0.6667, 0.6667, 0.3454], ["H", 0.8333, 0.0, 0.3454], ["H", 0.6667, 0.1667, 0.3454], ["H", 0.8333, 0.5, 0.3454], ["H", 0.0, 0.8333, 0.3454], ["H", 0.0, 0.3333, 0.3454], ["Si", 0.9957, 0.5029, 0.9998], ["Si", 0.1706, 0.8354, 0.0001], ["Si", 0.0032, 0.0012, 0.9978], ["Si", 0.1679, 0.332, 0.9988], ["Si", 0.328, 0.6642, 0.9997], ["Si", 0.3354, 0.168, 0.0014], ["Si", 0.5013, 0.5054, 0.9985], ["Si", 0.6654, 0.8422, 0.9981], ["Si", 0.5007, 0.0046, 0.9988], ["Si", 0.6649, 0.3352, 0.0022], ["Si", 0.8292, 0.6688, 0.002], ["Si", 0.8372, 0.1773, 0.9988], ["C", 0.1642, 0.6664, 0.0139], ["C", 0.3353, 0.0017, 0.0144], ["C", 0.1664, 0.1663, 0.0135], ["C", 0.3336, 0.5, 0.0131], ["C", 0.4966, 0.835, 0.0127], ["C", 0.4999, 0.3387, 0.0142], ["C", 0.6641, 0.6729, 0.0135], ["C", 0.8362, 0.0058, 0.0117], ["C", 0.6676, 0.1687, 0.0142], ["C", 0.8311, 0.5023, 0.0147], ["C", 0.0004, 0.8345, 0.0134], ["C", 0.0038, 0.339, 0.0133], ["Si", 0.1662, 0.6664, 0.0555], ["Si", 0.3339, 0.0, 0.0558], ["Si", 0.1661, 0.1663, 0.0554], ["Si", 0.3335, 0.4998, 0.0552], ["Si", 0.4994, 0.8338, 0.055], ["Si", 0.4998, 0.3347, 0.0559], ["Si", 0.6656, 0.6679, 0.0555], ["Si", 0.834, 0.0011, 0.0546], ["Si", 0.6668, 0.1665, 0.0557], ["Si", 0.8333, 0.5003, 0.0562], ["Si", 0.0003, 0.8341, 0.0554], ["Si", 0.0009, 0.3343, 0.0552], ["C", 0.1667, 0.5, 0.0694], ["C", 0.3333, 0.8333, 0.0694], ["C", 0.1667, 1.0, 0.0694], ["C", 0.3333, 0.3333, 0.0694], ["C", 0.5, 0.6667, 0.0694], ["C", 0.5, 0.1667, 0.0694], ["C", 0.6667, 0.5, 0.0694], ["C", 0.8333, 0.8333, 0.0694], ["C", 0.6667, 1.0, 0.0694], ["C", 0.8333, 0.3333, 0.0694], ["C", 0.0, 0.6667, 0.0694], ["C", 0.0, 0.1667, 0.0694], ["Si", 0.1667, 0.5, 0.1113], ["Si", 0.3333, 0.8333, 0.1113], ["Si", 0.1667, 1.0, 0.1113], ["Si", 0.3333, 0.3333, 0.1113], ["Si", 0.5, 0.6667, 0.1113], ["Si", 0.5, 0.1667, 0.1113], ["Si", 0.6667, 0.5, 0.1113], ["Si", 0.8333, 0.8333, 0.1113], ["Si", 0.6667, 1.0, 0.1113], ["Si", 0.8333, 0.3333, 0.1113], ["Si", 0.0, 0.6667, 0.1113], ["Si", 0.0, 0.1667, 0.1113], ["C", 0.1667, 0.6667, 0.1252], ["C", 0.3333, 0.0, 0.1252], ["C", 0.1667, 0.1667, 0.1252], ["C", 0.3333, 0.5, 0.1252], ["C", 0.5, 0.8333, 0.1252], ["C", 0.5, 0.3333, 0.1252], ["C", 0.6667, 0.6667, 0.1252], ["C", 0.8333, 0.0, 0.1252], ["C", 0.6667, 0.1667, 0.1252], ["C", 0.8333, 0.5, 0.1252], ["C", 0.0, 0.8333, 0.1252], ["C", 0.0, 0.3333, 0.1252], ["Si", 0.1667, 0.6667, 0.1669], ["Si", 0.3333, 0.0, 0.1669], ["Si", 0.1667, 0.1667, 0.1669], ["Si", 0.3333, 0.5, 0.1669], ["Si", 0.5, 0.8333, 0.1669], ["Si", 0.5, 0.3333, 0.1669], ["Si", 0.6667, 0.6667, 0.1669], ["Si", 0.8333, 0.0, 0.1669], ["Si", 0.6667, 0.1667, 0.1669], ["Si", 0.8333, 0.5, 0.1669], ["Si", 0.0, 0.8333, 0.1669], ["Si", 0.0, 0.3333, 0.1669], ["C", 1.0, 0.5, 0.1807], ["C", 0.1667, 0.8333, 0.1807], ["C", 0.0, 0.0, 0.1807], ["C", 0.1667, 0.3333, 0.1807], ["C", 0.3333, 0.6667, 0.1807], ["C", 0.3333, 0.1667, 0.1807], ["C", 0.5, 0.5, 0.1807], ["C", 0.6667, 0.8333, 0.1807], ["C", 0.5, 1.0, 0.1807], ["C", 0.6667, 0.3333, 0.1807], ["C", 0.8333, 0.6667, 0.1807], ["C", 0.8333, 0.1667, 0.1807], ["Si", 1.0, 0.5, 0.2226], ["Si", 0.1667, 0.8333, 0.2226], ["Si", 0.0, 0.0, 0.2226], ["Si", 0.1667, 0.3333, 0.2226], ["Si", 0.3333, 0.6667, 0.2226], ["Si", 0.3333, 0.1667, 0.2226], ["Si", 0.5, 0.5, 0.2226], ["Si", 0.6667, 0.8333, 0.2226], ["Si", 0.5, 1.0, 0.2226], ["Si", 0.6667, 0.3333, 0.2226], ["Si", 0.8333, 0.6667, 0.2226], ["Si", 0.8333, 0.1667, 0.2226], ["C", 0.1667, 0.6667, 0.2365], ["C", 0.3333, 0.0, 0.2365], ["C", 0.1667, 0.1667, 0.2365], ["C", 0.3333, 0.5, 0.2365], ["C", 0.5, 0.8333, 0.2365], ["C", 0.5, 0.3333, 0.2365], ["C", 0.6667, 0.6667, 0.2365], ["C", 0.8333, 0.0, 0.2365], ["C", 0.6667, 0.1667, 0.2365], ["C", 0.8333, 0.5, 0.2365], ["C", 0.0, 0.8333, 0.2365], ["C", 0.0, 0.3333, 0.2365], ["H", 0.1667, 0.6667, 0.2601], ["H", 0.3333, 0.0, 0.2601], ["H", 0.1667, 0.1667, 0.2601], ["H", 0.3333, 0.5, 0.2601], ["H", 0.5, 0.8333, 0.2601], ["H", 0.5, 0.3333, 0.2601], ["H", 0.6667, 0.6667, 0.2601], ["H", 0.8333, 0.0, 0.2601], ["H", 0.6667, 0.1667, 0.2601], ["H", 0.8333, 0.5, 0.2601], ["H", 0.0, 0.8333, 0.2601], ["H", 0.0, 0.3333, 0.2601], ["O", 0.1794, 0.8406, 0.6412], ["Y", 0.5177, 0.1818, 0.6705], ["O", 0.0494, 0.3877, 0.8597], ["O", 0.679, 0.7037, 0.9143], ["O", 0.3647, 0.8434, 0.6895], ["O", 0.6143, 0.8802, 0.7363], ["O", 0.8885, 0.5506, 0.7986], ["O", 0.6829, 0.3539, 0.6422], ["O", 0.7104, 0.2493, 0.7832], ["O", 0.0843, 0.9518, 0.9027], ["O", 0.2933, 0.471, 0.6994], ["O", 0.4218, 0.2744, 0.8486], ["O", 0.8837, 0.55, 0.7434], ["Al", 0.8112, 0.3804, 0.9389], ["O", 0.2565, 0.6932, 0.8175], ["Y", 0.3775, 0.8026, 0.8631], ["O", 0.5972, 0.4711, 0.7995], ["O", 0.8406, 0.1853, 0.6455], ["Al", 0.6706, 0.1256, 0.8134], ["O", 0.5226, 0.7122, 0.683], ["O", 0.5153, 0.5208, 0.9614], ["Y", 0.2101, 0.1711, 0.9287], ["O", 0.6491, 0.6365, 0.7437], ["O", 0.4986, 0.9921, 0.6416], ["Al", 0.9998, 0.5482, 0.7147], ["Al", 0.0896, 0.8721, 0.8695], ["Al", 0.044, 0.8545, 0.7212], ["Y", 0.8374, 0.6156, 0.8389], ["O", 0.8359, 0.6614, 0.6399], ["O", 0.9472, 0.4168, 0.911], ["O", 0.7755, 0.8678, 0.7846], ["Al", 0.6736, 0.5739, 0.9393], ["Al", 0.4953, 0.4481, 0.8345], ["O", 0.7429, 0.4859, 0.9184], ["Al", 0.2229, 0.0352, 0.7691], ["O", 0.7409, 0.5565, 0.6885], ["O", 0.5414, 0.1141, 0.8388], ["Y", 0.7523, 0.762, 0.6702], ["O", 0.675, 0.1507, 0.7004], ["Al", 0.4864, 0.8324, 0.6595], ["O", 0.3523, 0.1694, 0.9657], ["Y", 0.6026, 0.3127, 0.8827], ["O", 0.8421, 0.2038, 0.9631], ["Al", 0.5058, 0.1756, 0.9446], ["O", 0.2713, 0.9437, 0.8595], ["O", 0.8509, 0.0714, 0.8871], ["Y", 0.0986, 0.6392, 0.7792], ["Al", 0.5218, 0.5264, 0.7708], ["O", 0.9896, 0.9944, 0.6444], ["Y", 0.001, 0.0383, 0.8089], ["O", 0.4025, 0.2586, 0.698], ["Al", 0.2036, 0.3585, 0.8629], ["O", 0.9752, 0.499, 0.9634], ["O", 0.6542, 0.8546, 0.6401], ["Al", 0.6019, 0.8291, 0.8002], ["O", 0.1765, 0.8338, 0.9644], ["O", 0.9897, 0.5242, 0.6404], ["O", 0.2354, 0.0468, 0.8075], ["O", 0.5706, 0.8037, 0.8382], ["Al", 0.9716, 0.4871, 0.8756], ["O", 0.2264, 0.3483, 0.9008], ["O", 0.3937, 0.1099, 0.7516], ["O", 0.3721, 0.3829, 0.7538], ["Y", 0.1482, 0.336, 0.7405], ["Al", 0.7318, 0.5451, 0.7258], ["O", 0.1089, 0.1136, 0.7634], ["Al", 0.8392, 0.5092, 0.6605], ["O", 0.0472, 0.7146, 0.6982], ["O", 0.3125, 0.6453, 0.9637], ["O", 0.2067, 0.3594, 0.6433], ["O", 0.3463, 0.6677, 0.641], ["Al", 0.7373, 0.4232, 0.778], ["O", 0.1562, 0.4518, 0.7829], ["Y", 0.148, 0.4729, 0.9321], ["O", 0.9963, 0.2132, 0.7024], ["Al", 0.8571, 0.2309, 0.6837], ["O", 0.5099, 0.0247, 0.9624], ["O", 0.4664, 0.6469, 0.7856], ["O", 0.8938, 0.4147, 0.6897], ["O", 0.8055, 0.4136, 0.857], ["Y", 0.1649, 0.1666, 0.6734], ["Al", 0.433, 0.276, 0.7352], ["Y", 0.4808, 0.7047, 0.9302], ["O", 0.6583, 0.3331, 0.9657], ["O", 0.6335, 0.5673, 0.8575], ["Al", 0.2036, 0.8454, 0.6782], ["O", 0.1717, 0.3218, 0.9626], ["Al", 0.2957, 0.5586, 0.8073], ["O", 0.827, 0.1207, 0.8255], ["Y", 0.7227, 0.8317, 0.8733], ["O", 0.173, 0.9802, 0.6962], ["O", 0.4207, 0.2046, 0.9134], ["Y", 0.0054, 0.8002, 0.9384], ["Y", 0.7254, 0.0493, 0.9285], ["O", 0.1174, 0.8516, 0.7565], ["O", 0.1516, 0.5737, 0.7343], ["O", 0.5051, 0.5207, 0.6424], ["Al", 0.9317, 0.1903, 0.8576], ["O", 0.5622, 0.8768, 0.8974], ["O", 0.8737, 0.8453, 0.7186], ["Y", 0.5963, 0.0807, 0.7462], ["O", 0.0251, 0.6779, 0.8719], ["O", 0.9444, 0.8601, 0.8454], ["Al", 0.3614, 0.5227, 0.6625], ["O", 0.8159, 0.6641, 0.9655], ["Y", 0.3953, 0.6915, 0.7206], ["Al", 0.3654, 0.0959, 0.8362], ["O", 0.0921, 0.1849, 0.8463], ["O", 0.5745, 0.9711, 0.7899], ["O", 0.0175, 0.9949, 0.9614], ["O", 0.6559, 0.857, 0.962], ["O", 0.6656, 0.2112, 0.9194], ["O", 0.3394, 0.4719, 0.8358], ["Al", 0.7455, 0.8335, 0.7458], ["O", 0.2879, 0.6416, 0.8986], ["O", 0.335, 0.1634, 0.6421], ["O", 0.6194, 0.3801, 0.7449]]}, "structure_after_r2scan": {"lattice_angstrom": [[9.228, 5.328, 0.0], [-9.228, 5.328, 0.0], [0.0, 0.0, 45.254]], "sites_fractional": [["Si", 0.002, 0.5035, 0.6055], ["Si", 0.1704, 0.8341, 0.6058], ["Si", 0.0008, 0.9994, 0.6073], ["Si", 0.1734, 0.3358, 0.6064], ["Si", 0.3325, 0.6637, 0.6037], ["Si", 0.3356, 0.1655, 0.6057], ["Si", 0.5039, 0.5027, 0.606], ["Si", 0.6674, 0.838, 0.605], ["Si", 0.5002, 0.9978, 0.6048], ["Si", 0.6712, 0.3359, 0.6044], ["Si", 0.8376, 0.6659, 0.6044], ["Si", 0.8368, 0.1691, 0.6091], ["C", 0.1688, 0.6674, 0.5913], ["C", 0.3359, 0.0006, 0.5914], ["C", 0.1683, 0.1666, 0.5927], ["C", 0.3367, 0.5, 0.5911], ["C", 0.4995, 0.8324, 0.5909], ["C", 0.5025, 0.3349, 0.5923], ["C", 0.6702, 0.6699, 0.5923], ["C", 0.8357, 0.0032, 0.5929], ["C", 0.6691, 0.1665, 0.5928], ["C", 0.835, 0.5, 0.5903], ["C", 0.003, 0.8343, 0.5922], ["C", 0.0036, 0.3344, 0.5937], ["Si", 0.1668, 0.6667, 0.5498], ["Si", 0.3336, 0.0001, 0.5499], ["Si", 0.1665, 0.1664, 0.5505], ["Si", 0.3336, 0.4995, 0.5497], ["Si", 0.4997, 0.8332, 0.5495], ["Si", 0.5002, 0.3336, 0.5502], ["Si", 0.6672, 0.6673, 0.5501], ["Si", 0.8341, 0.0011, 0.5507], ["Si", 0.6674, 0.1665, 0.5504], ["Si", 0.8335, 0.4999, 0.5494], ["Si", 0.0006, 0.8338, 0.5503], ["Si", 0.0004, 0.3329, 0.5509], ["C", 0.1667, 0.5, 0.5361], ["C", 0.3333, 0.8333, 0.5361], ["C", 0.1667, 1.0, 0.5361], ["C", 0.3333, 0.3333, 0.5361], ["C", 0.5, 0.6667, 0.5361], ["C", 0.5, 0.1667, 0.5361], ["C", 0.6667, 0.5, 0.5361], ["C", 0.8333, 0.8333, 0.5361], ["C", 0.6667, 1.0, 0.5361], ["C", 0.8333, 0.3333, 0.5361], ["C", 0.0, 0.6667, 0.5361], ["C", 0.0, 0.1667, 0.5361], ["Si", 0.1667, 0.5, 0.4943], ["Si", 0.3333, 0.8333, 0.4943], ["Si", 0.1667, 1.0, 0.4943], ["Si", 0.3333, 0.3333, 0.4943], ["Si", 0.5, 0.6667, 0.4943], ["Si", 0.5, 0.1667, 0.4943], ["Si", 0.6667, 0.5, 0.4943], ["Si", 0.8333, 0.8333, 0.4943], ["Si", 0.6667, 1.0, 0.4943], ["Si", 0.8333, 0.3333, 0.4943], ["Si", 0.0, 0.6667, 0.4943], ["Si", 0.0, 0.1667, 0.4943], ["C", 0.1667, 0.6667, 0.4803], ["C", 0.3333, 0.0, 0.4803], ["C", 0.1667, 0.1667, 0.4803], ["C", 0.3333, 0.5, 0.4803], ["C", 0.5, 0.8333, 0.4803], ["C", 0.5, 0.3333, 0.4803], ["C", 0.6667, 0.6667, 0.4803], ["C", 0.8333, 0.0, 0.4803], ["C", 0.6667, 0.1667, 0.4803], ["C", 0.8333, 0.5, 0.4803], ["C", 0.0, 0.8333, 0.4803], ["C", 0.0, 0.3333, 0.4803], ["Si", 0.1667, 0.6667, 0.4386], ["Si", 0.3333, 0.0, 0.4386], ["Si", 0.1667, 0.1667, 0.4386], ["Si", 0.3333, 0.5, 0.4386], ["Si", 0.5, 0.8333, 0.4386], ["Si", 0.5, 0.3333, 0.4386], ["Si", 0.6667, 0.6667, 0.4386], ["Si", 0.8333, 0.0, 0.4386], ["Si", 0.6667, 0.1667, 0.4386], ["Si", 0.8333, 0.5, 0.4386], ["Si", 0.0, 0.8333, 0.4386], ["Si", 0.0, 0.3333, 0.4386], ["C", 1.0, 0.5, 0.4249], ["C", 0.1667, 0.8333, 0.4249], ["C", 0.0, 0.0, 0.4249], ["C", 0.1667, 0.3333, 0.4249], ["C", 0.3333, 0.6667, 0.4249], ["C", 0.3333, 0.1667, 0.4249], ["C", 0.5, 0.5, 0.4249], ["C", 0.6667, 0.8333, 0.4249], ["C", 0.5, 1.0, 0.4249], ["C", 0.6667, 0.3333, 0.4249], ["C", 0.8333, 0.6667, 0.4249], ["C", 0.8333, 0.1667, 0.4249], ["Si", 1.0, 0.5, 0.383], ["Si", 0.1667, 0.8333, 0.383], ["Si", 0.0, 0.0, 0.383], ["Si", 0.1667, 0.3333, 0.383], ["Si", 0.3333, 0.6667, 0.383], ["Si", 0.3333, 0.1667, 0.383], ["Si", 0.5, 0.5, 0.383], ["Si", 0.6667, 0.8333, 0.383], ["Si", 0.5, 1.0, 0.383], ["Si", 0.6667, 0.3333, 0.383], ["Si", 0.8333, 0.6667, 0.383], ["Si", 0.8333, 0.1667, 0.383], ["C", 0.1667, 0.6667, 0.3691], ["C", 0.3333, 0.0, 0.3691], ["C", 0.1667, 0.1667, 0.3691], ["C", 0.3333, 0.5, 0.3691], ["C", 0.5, 0.8333, 0.3691], ["C", 0.5, 0.3333, 0.3691], ["C", 0.6667, 0.6667, 0.3691], ["C", 0.8333, 0.0, 0.3691], ["C", 0.6667, 0.1667, 0.3691], ["C", 0.8333, 0.5, 0.3691], ["C", 0.0, 0.8333, 0.3691], ["C", 0.0, 0.3333, 0.3691], ["H", 0.1667, 0.6667, 0.3454], ["H", 0.3333, 0.0, 0.3454], ["H", 0.1667, 0.1667, 0.3454], ["H", 0.3333, 0.5, 0.3454], ["H", 0.5, 0.8333, 0.3454], ["H", 0.5, 0.3333, 0.3454], ["H", 0.6667, 0.6667, 0.3454], ["H", 0.8333, 0.0, 0.3454], ["H", 0.6667, 0.1667, 0.3454], ["H", 0.8333, 0.5, 0.3454], ["H", 0.0, 0.8333, 0.3454], ["H", 0.0, 0.3333, 0.3454], ["Si", 0.9938, 0.5007, 0.9995], ["Si", 0.1699, 0.8333, 0.0005], ["Si", 0.9999, 0.9953, 0.9978], ["Si", 0.1649, 0.3267, 0.999], ["Si", 0.3244, 0.659, 0.9995], ["Si", 0.3325, 0.1648, 0.0019], ["Si", 0.4984, 0.5008, 0.9991], ["Si", 0.6623, 0.8373, 0.9981], ["Si", 0.4976, 0.9996, 0.9995], ["Si", 0.661, 0.3305, 0.0025], ["Si", 0.8259, 0.6645, 0.0023], ["Si", 0.8338, 0.1743, 0.9987], ["C", 0.1624, 0.6637, 0.0139], ["C", 0.3335, 0.9993, 0.0148], ["C", 0.1633, 0.1618, 0.0137], ["C", 0.3307, 0.4958, 0.0131], ["C", 0.4938, 0.8303, 0.0126], ["C", 0.4974, 0.3352, 0.0146], ["C", 0.6619, 0.6696, 0.0137], ["C", 0.8335, 0.0027, 0.0112], ["C", 0.665, 0.1651, 0.0144], ["C", 0.8284, 0.4983, 0.0146], ["C", 0.998, 0.8302, 0.0135], ["C", 0.0012, 0.336, 0.0129], ["Si", 0.1658, 0.6657, 0.0555], ["Si", 0.3336, 0.9995, 0.056], ["Si", 0.1655, 0.1655, 0.0554], ["Si", 0.333, 0.499, 0.0552], ["Si", 0.4987, 0.8327, 0.055], ["Si", 0.4994, 0.3342, 0.056], ["Si", 0.6651, 0.6674, 0.0555], ["Si", 0.8336, 0.0007, 0.0544], ["Si", 0.6664, 0.1658, 0.0557], ["Si", 0.8329, 0.4996, 0.0561], ["Si", 0.9999, 0.8332, 0.0554], ["Si", 0.0005, 0.334, 0.0551], ["C", 0.1667, 0.5, 0.0694], ["C", 0.3333, 0.8333, 0.0694], ["C", 0.1667, 1.0, 0.0694], ["C", 0.3333, 0.3333, 0.0694], ["C", 0.5, 0.6667, 0.0694], ["C", 0.5, 0.1667, 0.0694], ["C", 0.6667, 0.5, 0.0694], ["C", 0.8333, 0.8333, 0.0694], ["C", 0.6667, 1.0, 0.0694], ["C", 0.8333, 0.3333, 0.0694], ["C", 0.0, 0.6667, 0.0694], ["C", 0.0, 0.1667, 0.0694], ["Si", 0.1667, 0.5, 0.1113], ["Si", 0.3333, 0.8333, 0.1113], ["Si", 0.1667, 1.0, 0.1113], ["Si", 0.3333, 0.3333, 0.1113], ["Si", 0.5, 0.6667, 0.1113], ["Si", 0.5, 0.1667, 0.1113], ["Si", 0.6667, 0.5, 0.1113], ["Si", 0.8333, 0.8333, 0.1113], ["Si", 0.6667, 1.0, 0.1113], ["Si", 0.8333, 0.3333, 0.1113], ["Si", 0.0, 0.6667, 0.1113], ["Si", 0.0, 0.1667, 0.1113], ["C", 0.1667, 0.6667, 0.1252], ["C", 0.3333, 0.0, 0.1252], ["C", 0.1667, 0.1667, 0.1252], ["C", 0.3333, 0.5, 0.1252], ["C", 0.5, 0.8333, 0.1252], ["C", 0.5, 0.3333, 0.1252], ["C", 0.6667, 0.6667, 0.1252], ["C", 0.8333, 0.0, 0.1252], ["C", 0.6667, 0.1667, 0.1252], ["C", 0.8333, 0.5, 0.1252], ["C", 0.0, 0.8333, 0.1252], ["C", 0.0, 0.3333, 0.1252], ["Si", 0.1667, 0.6667, 0.1669], ["Si", 0.3333, 0.0, 0.1669], ["Si", 0.1667, 0.1667, 0.1669], ["Si", 0.3333, 0.5, 0.1669], ["Si", 0.5, 0.8333, 0.1669], ["Si", 0.5, 0.3333, 0.1669], ["Si", 0.6667, 0.6667, 0.1669], ["Si", 0.8333, 0.0, 0.1669], ["Si", 0.6667, 0.1667, 0.1669], ["Si", 0.8333, 0.5, 0.1669], ["Si", 0.0, 0.8333, 0.1669], ["Si", 0.0, 0.3333, 0.1669], ["C", 1.0, 0.5, 0.1807], ["C", 0.1667, 0.8333, 0.1807], ["C", 0.0, 0.0, 0.1807], ["C", 0.1667, 0.3333, 0.1807], ["C", 0.3333, 0.6667, 0.1807], ["C", 0.3333, 0.1667, 0.1807], ["C", 0.5, 0.5, 0.1807], ["C", 0.6667, 0.8333, 0.1807], ["C", 0.5, 1.0, 0.1807], ["C", 0.6667, 0.3333, 0.1807], ["C", 0.8333, 0.6667, 0.1807], ["C", 0.8333, 0.1667, 0.1807], ["Si", 1.0, 0.5, 0.2226], ["Si", 0.1667, 0.8333, 0.2226], ["Si", 0.0, 0.0, 0.2226], ["Si", 0.1667, 0.3333, 0.2226], ["Si", 0.3333, 0.6667, 0.2226], ["Si", 0.3333, 0.1667, 0.2226], ["Si", 0.5, 0.5, 0.2226], ["Si", 0.6667, 0.8333, 0.2226], ["Si", 0.5, 1.0, 0.2226], ["Si", 0.6667, 0.3333, 0.2226], ["Si", 0.8333, 0.6667, 0.2226], ["Si", 0.8333, 0.1667, 0.2226], ["C", 0.1667, 0.6667, 0.2365], ["C", 0.3333, 0.0, 0.2365], ["C", 0.1667, 0.1667, 0.2365], ["C", 0.3333, 0.5, 0.2365], ["C", 0.5, 0.8333, 0.2365], ["C", 0.5, 0.3333, 0.2365], ["C", 0.6667, 0.6667, 0.2365], ["C", 0.8333, 0.0, 0.2365], ["C", 0.6667, 0.1667, 0.2365], ["C", 0.8333, 0.5, 0.2365], ["C", 0.0, 0.8333, 0.2365], ["C", 0.0, 0.3333, 0.2365], ["H", 0.1667, 0.6667, 0.2601], ["H", 0.3333, 0.0, 0.2601], ["H", 0.1667, 0.1667, 0.2601], ["H", 0.3333, 0.5, 0.2601], ["H", 0.5, 0.8333, 0.2601], ["H", 0.5, 0.3333, 0.2601], ["H", 0.6667, 0.6667, 0.2601], ["H", 0.8333, 0.0, 0.2601], ["H", 0.6667, 0.1667, 0.2601], ["H", 0.8333, 0.5, 0.2601], ["H", 0.0, 0.8333, 0.2601], ["H", 0.0, 0.3333, 0.2601], ["O", 0.1819, 0.8375, 0.6411], ["Y", 0.5241, 0.1748, 0.6699], ["O", 0.0285, 0.3565, 0.859], ["O", 0.6651, 0.6812, 0.9136], ["O", 0.3598, 0.8299, 0.6901], ["O", 0.6006, 0.8421, 0.736], ["O", 0.856, 0.5058, 0.7979], ["O", 0.6835, 0.3452, 0.6413], ["O", 0.6785, 0.1992, 0.7858], ["O", 0.0583, 0.9164, 0.9028], ["O", 0.2865, 0.4461, 0.699], ["O", 0.4064, 0.2274, 0.8481], ["O", 0.8897, 0.5371, 0.7411], ["Al", 0.8039, 0.3624, 0.94], ["O", 0.2375, 0.6563, 0.8172], ["Y", 0.3705, 0.7802, 0.8621], ["O", 0.5678, 0.4246, 0.8004], ["O", 0.8345, 0.1722, 0.6452], ["Al", 0.6401, 0.0682, 0.8139], ["O", 0.5028, 0.688, 0.6825], ["O", 0.5115, 0.5133, 0.9618], ["Y", 0.192, 0.1445, 0.9296], ["O", 0.6372, 0.5977, 0.7448], ["O", 0.4967, 0.9825, 0.6417], ["Al", 0.9987, 0.5272, 0.7129], ["Al", 0.0627, 0.832, 0.8702], ["Al", 0.0285, 0.8215, 0.7206], ["Y", 0.8108, 0.5775, 0.8389], ["O", 0.8328, 0.6491, 0.6408], ["O", 0.9343, 0.3889, 0.9115], ["O", 0.7597, 0.8263, 0.7849], ["Al", 0.6689, 0.5616, 0.9401], ["Al", 0.4669, 0.4001, 0.835], ["O", 0.7412, 0.4751, 0.9194], ["Al", 0.206, 0.9994, 0.7693], ["O", 0.7259, 0.5191, 0.6892], ["O", 0.502, 0.0362, 0.8386], ["Y", 0.7175, 0.714, 0.6708], ["O", 0.6708, 0.125, 0.701], ["Al", 0.4801, 0.8208, 0.6595], ["O", 0.3473, 0.1649, 0.9662], ["Y", 0.5855, 0.3023, 0.885], ["O", 0.8344, 0.203, 0.9627], ["Al", 0.495, 0.1625, 0.9455], ["O", 0.2427, 0.9, 0.8608], ["O", 0.8397, 0.0526, 0.8884], ["Y", 0.0707, 0.5977, 0.7784], ["Al", 0.5039, 0.4893, 0.7707], ["O", 0.0019, 0.0007, 0.6433], ["Y", 0.9841, 0.0019, 0.8091], ["O", 0.3999, 0.2299, 0.699], ["Al", 0.1802, 0.3252, 0.8632], ["O", 0.9726, 0.4991, 0.9628], ["O", 0.65, 0.8414, 0.6414], ["Al", 0.5857, 0.7851, 0.8003], ["O", 0.1801, 0.8343, 0.9648], ["O", 0.9913, 0.5178, 0.6405], ["O", 0.212, 0.0033, 0.808], ["O", 0.56, 0.7658, 0.8385], ["Al", 0.9472, 0.451, 0.8757], ["O", 0.2044, 0.3172, 0.9008], ["O", 0.3805, 0.0745, 0.7528], ["O", 0.3592, 0.3446, 0.7536], ["Y", 0.1378, 0.3055, 0.7403], ["Al", 0.7262, 0.5108, 0.7269], ["O", 0.0942, 0.0808, 0.7643], ["Al", 0.8383, 0.494, 0.6604], ["O", 0.0439, 0.6918, 0.696], ["O", 0.3047, 0.6341, 0.9636], ["O", 0.2046, 0.3498, 0.6428], ["O", 0.3404, 0.6581, 0.6407], ["Al", 0.6942, 0.3675, 0.783], ["O", 0.1342, 0.4135, 0.7827], ["Y", 0.1395, 0.4549, 0.932], ["O", 0.9887, 0.1909, 0.7027], ["Al", 0.8513, 0.2085, 0.6836], ["O", 0.5046, 0.0159, 0.9631], ["O", 0.447, 0.6055, 0.7861], ["O", 0.8885, 0.3917, 0.6887], ["O", 0.7805, 0.3733, 0.8572], ["Y", 0.1663, 0.1526, 0.6729], ["Al", 0.4252, 0.2408, 0.736], ["Y", 0.4735, 0.6897, 0.9307], ["O", 0.6503, 0.3241, 0.9659], ["O", 0.6052, 0.5104, 0.8591], ["Al", 0.1995, 0.8333, 0.678], ["O", 0.1647, 0.3096, 0.9628], ["Al", 0.2733, 0.52, 0.8071], ["O", 0.8012, 0.0737, 0.8265], ["Y", 0.7162, 0.8179, 0.8746], ["O", 0.1584, 0.9578, 0.6972], ["O", 0.4022, 0.1773, 0.9138], ["Y", 0.002, 0.7731, 0.9394], ["Y", 0.7123, 0.0368, 0.9291], ["O", 0.1023, 0.8184, 0.756], ["O", 0.1433, 0.545, 0.734], ["O", 0.5048, 0.515, 0.6426], ["Al", 0.9113, 0.1601, 0.8571], ["O", 0.5535, 0.8608, 0.8975], ["O", 0.8559, 0.8072, 0.7184], ["Y", 0.5803, 0.0412, 0.7457], ["O", 0.9955, 0.6384, 0.8719], ["O", 0.9211, 0.8229, 0.8457], ["Al", 0.353, 0.5092, 0.6619], ["O", 0.81, 0.6582, 0.9659], ["Y", 0.3793, 0.6656, 0.7202], ["Al", 0.3407, 0.0468, 0.8369], ["O", 0.0703, 0.1519, 0.8462], ["O", 0.556, 0.9229, 0.7885], ["O", 0.0119, 0.9811, 0.9616], ["O", 0.651, 0.8484, 0.9618], ["O", 0.6523, 0.198, 0.9201], ["O", 0.3161, 0.4298, 0.8356], ["Al", 0.7309, 0.7942, 0.7459], ["O", 0.2829, 0.6188, 0.8985], ["O", 0.3414, 0.1612, 0.642], ["O", 0.6138, 0.345, 0.7465]]}, "definitions": "The barrier for holes is the channel's valence edge less the insulator's, and that for electrons is the insulator's conduction edge less the channel's. By our own rule, the glass's valence edge passes over one filled level for every 20 anions, which in oxides usually puts it 0.2 to 0.7 eV under the highest, and with nitrogen can put it further. Its conduction edge passes over up to as many empty levels that are spread over fewer than ten atoms.", "run_times": ["r²SCAN and HSE06 on the channel's crystal (8 atoms): 8 s on 16 vCPUs (Intel Xeon).", "melt, quench and vibrations of the glass with PET-MAD, 6 runs (110 atoms): 780 to 2,327 s each on 4 vCPUs (AMD EPYC, Intel Xeon).", "r²SCAN relaxation of the glass in the DFT code, 6 runs (110 atoms): 88 to 298 s each on 16 vCPUs (AMD EPYC, Intel Xeon).", "levels of the glass in the DFT code, once with HSE06 and twice with dielectric-dependent PBE0, 6 runs (110 atoms): 151 to 569 s each on 16 vCPUs (AMD EPYC).", "melt and quench of the insulator on the channel with PET-MAD, 10 runs (285 atoms): 1,357 to 2,063 s each on 16 vCPUs (AMD EPYC, Intel Xeon).", "r²SCAN relaxation of the stack in the DFT code, 10 runs (381 atoms): 159 to 447 s each on 16 vCPUs (AMD EPYC, Intel Xeon)."]}